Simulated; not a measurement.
{"formula": "Hf5S8", "space_group": "R-3m", "property": "surface energy and work function", "of": {"face": "(0 0 0 1)", "terminations": ["Hf, with 4 S at 1.46 Å beneath it as cut", "4 S, with 4 Hf at 1.50 Å beneath it as cut"]}, "method": {"name": "r²SCAN on a slab", "program": "dft", "known_error": "In our r²SCAN tests, work functions were 0.2 eV too low on average and up to 0.7 (37 faces of 16 crystals), and five elements' mean surface energies within 21% of measurement; compounds' are untested."}, "notes": ["The surface stress is rough: in our test on one face of a metal, it went from 0.8 to 1.9 N/m with the mesh and the thickness.", "The cut breaks 6.7 Hf–S (2.55 Å) bonds per nm², for the two new faces together.", "The slab's two sides differ, so its energy and stress are their means, and any pair of numbers is in the order of the terminations.", "The slab is bare and stoichiometric. A learned potential (PET-OMat) chose its cut and starting positions, from which r²SCAN relaxed it, with its middle held. A reconstruction may have been missed, and no other thickness was tried.", "The values leave out spin–orbit coupling."], "caution": "The crystal's structure or ground state is in some doubt; see the notes after the results.", "structure": {"cell": {"a": 7.187, "c": 17.764}, "sites": [["Hf", "3a", 0, 0, 0], ["Hf", "3b", 0, 0, 0.5], ["Hf", "9d", 0.5, 0, 0.5], ["S", "6c", 0, 0, 0.2479], ["S", "18h", 0.1647, 0.8353, 0.5855]], "relaxed_in": "r²SCAN", "starting_structure": "a guess, made by putting other elements into another crystal's structure, and relaxing or resizing it with learned potentials", "slab": {"atoms": 26, "thickness_A": 11.8, "surface_cell": {"a": 7.19, "b": 7.19, "gamma": 120.0}}}, "values": {"mean_surface_energy_J_per_m2": 0.6, "work_function_eV": [2.81, 5.14], "mean_tensile_surface_stress_averaged_over_directions_N_per_m": -0.7, "outer_atoms_move_out_from_slab_middle_A": [{"Hf": -0.57}, {"S": -0.03}]}, "ground_state": {"method": "r²SCAN", "program": "dft", "energy_above_hull_meV_per_atom": 0, "magnetic_order": "none"}, "notes_on_the_results": {"notes": ["Another cut of this face gives 0.53 J/m².", "The remaining notes are on the crystal's structure and ground state.", "Learned potentials relaxed some other structures of this formula and put them higher, and DFT didn't calculate them, so one may still be lower."]}, "run_times": {"this_property": ["The learned potential PET-OMat, first guess at the structure, which DFT may not use (13 atoms): 8 s on 4 vCPUs (AMD EPYC).", "The learned potential PET-OMat, screening and relaxations of candidate slabs, 3 runs (at most 112 atoms): from 81 s (1 face) to 5.0 min (13 faces) on 16 vCPUs (AMD EPYC), summing to 8.1 min.", "r²SCAN relaxation in a fixed cell, 4 runs (cell with vacuum): from 28 s (26 atoms, 36 k-points, 5 steps) to 90 s (39 atoms, 30 k-points, 7 steps) on 16 vCPUs (AMD EPYC), summing to 4.4 min.", "r²SCAN single point, 8 runs: from 24 s (13 atoms, 704 k-points) to 1.9 min (26 atoms, 440 k-points) on 16 vCPUs (AMD EPYC), summing to 8.2 min.", "Together these used 5.5 vCPU-hours.", "These runs were for 4 cuts of its faces together."]}}